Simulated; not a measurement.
{"formula": "YCu2Al", "space_group": "P6_3/mmc", "property": "Bader charges", "method": {"name": "r²SCAN, with Bader's analysis of the density", "program": "our DFT code", "known_error": "In our tests on over 100 crystals, our DFT code's and VASP's mean charges of an element differed by 0.01 e in the median, and by about 0.3 e at most, in perchlorates, where our DFT code's match a calculation with all the electrons."}, "notes": ["A Bader charge is not an oxidation state: in a salt it's usually smaller, and in an alloy it also counts how the atoms share the space.", "Our own script averages the atoms' charges, and gives any maximum of the density on a bond between two like atoms of a non-metal or metalloid to those atoms.", "Electrons between the atoms, as in an electride, count as an atom's unless the density has a maximum there."], "caution": "The crystal's structure or ground state is in some doubt; see the notes after the results.", "values": {"mean_charges_e": {"Y": 1.67, "Cu": -1.33, "Al": 0.98}, "mean_basin_volumes_Å3": {"Y": 15.4, "Cu": 20.4, "Al": 12.9}}, "structure": {"cell": {"a": 4.262, "c": 8.806}, "sites": [["Y", "2c", "1/3", "2/3", 0.25], ["Cu", "4f", "1/3", "2/3", 0.5707], ["Al", "2a", 0, 0, 0]], "relaxed_in": "r²SCAN", "starting_structure": "a calculated one from the Alexandria database"}, "ground_state": {"method": "r²SCAN", "program": "our DFT code", "energy_above_hull_meV_per_atom": 16, "magnetic_order": "none"}, "notes_on_the_results": {"notes": ["The remaining notes are on the crystal's structure and ground state.", "Learned potentials relaxed some other structures of this formula and put them higher, and DFT didn't calculate them, so one may still be lower."]}, "run_times": {"this_property": ["Our DFT code, r²SCAN single point with Bader charges (8 atoms, 864 k-points): 26 s on 4 vCPUs (AMD EPYC)."]}}